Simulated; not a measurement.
{"formula": "CaBO2(OH)", "space_group": "P2_1", "property": "relaxed structure and formation energy", "method": {"name": "r²SCAN", "program": "dft", "known_error": "On oxides and halides in our tests, it missed measured formation enthalpies by 0.07 eV per atom and volumes by 1% on average. Its competing phases and elements may have used any of our builds. Put on one zero, their energies agreed within 0.13 meV per atom in nine of ten, but about one magnetic run in fifty ended in another state."}, "notes": ["A learned potential took the relaxation's first steps, and DFT finished it. No distortion of lower symmetry was looked for, except any that an order of spins or orbitals brings, so the crystal may be unstable against one.", "The hull is built from a list of measured and predicted phases of these elements, in the same method. Most of those were relaxed by a learned potential and then loosely by DFT, which in a few left the potential's cell as it was.", "A label such as O1 counts that element's sites, in the structure's order.", "The formation energy is relative to fcc Ca, H₂ molecules, α-rhombohedral B and O₂ molecules.", "The relaxed crystal is itself among the listed phases, one from the Materials Project.", "The gap in r²SCAN is typically 20 to 30% too narrow, by our tests."], "values": {"formation_energy_eV_per_atom": -2.567, "energy_above_hull_meV_per_atom": 8, "cohesive_energy_eV_per_atom": 5.76, "band_gap_eV": 5.23, "gap_is_direct": false, "least_direct_gap_eV": 5.33, "density_g_per_cm3": 2.58, "volume_Å3_per_atom": 10.71, "magnetic_order": "none", "dimensions_of_bonding": 3, "is_polar": true, "nearest_neighbours_Å": {"H–O": 0.98, "B–O": 1.35, "Ca–O": 2.32}, "neighbours": {"Ca": "7 O at 2.32 to 2.56 Å", "H": "1 O at 0.98 Å, facing 1 O at 1.90 Å (O–H···O 175°)", "B": "3 O (1 at 1.35, 1 at 1.36 and 1 at 1.42 Å)", "O1": "1 B at 1.35 Å and 3 Ca (1 at 2.33, 1 at 2.38 and 1 at 2.54 Å)", "O2": "1 B at 1.36 Å and 3 Ca (1 at 2.32, 1 at 2.37 and 1 at 2.42 Å)", "O3": "1 H at 0.98 Å, 1 B at 1.42 Å and 1 Ca at 2.56 Å"}, "shortest_distances_of_other_pairs_Å": {"Ca–B": 2.81, "Ca–Ca": 3.55}, "lowest_mixture_of_other_formulas": [{"formula": "Ca3[B3O3(OH)6]2·2H2O", "space_group": "C2/c", "share_of_atoms": 0.469, "formation_energy_eV_per_atom": -1.938}, {"formula": "Ca3(BO3)2", "space_group": "R-3c", "share_of_atoms": 0.344, "formation_energy_eV_per_atom": -3.146, "structure_is_from": "the Materials Project"}, {"formula": "Ca2B2O5", "space_group": "P2_12_12_1", "share_of_atoms": 0.188, "formation_energy_eV_per_atom": -3.066, "structure_is_from": "the Materials Project"}], "energy_above_that_mixture_meV_per_atom": -2}, "measured": ["Measured on CaBHO3 (P21/c): volume 10.61 Å³/atom (diffraction)."], "structure": {"cell": {"a": 3.545, "b": 5.418, "c": 6.703, "beta": 93.51}, "sites": [["Ca", "2a", 0.2532, 0, 0.1442], ["H", "2a", 0.4549, 0.1889, 0.5003], ["B", "2a", 0.2693, 0.0055, 0.725], ["O", "2a", 0.2324, 0.7807, 0.8085], ["O", "2a", 0.2361, 0.2187, 0.8293], ["O", "2a", 0.3748, 0.0197, 0.524]], "relaxed_in": "r²SCAN", "before_relaxation": {"source": "a calculated one from the Materials Project", "space_group": "P2_1", "cell": {"a": 3.582, "b": 5.458, "c": 6.876, "beta": 92.31}, "sites": [["Ca", "2a", 0.2483, 0, 0.1421], ["H", "2a", 0.4578, 0.1815, 0.5023], ["B", "2a", 0.2741, 0.0047, 0.7278], ["O", "2a", 0.2385, 0.7814, 0.8136], ["O", "2a", 0.2453, 0.2194, 0.83], ["O", "2a", 0.371, 0.0142, 0.5283]]}}, "notes_on_the_results": {"notes": ["Through its 7 O, Ca shares edges with 6 Ca and 1 B, and corners with 5 B. Through its 3 O, B shares an edge with 1 Ca, and corners with 5 Ca.", "The crystal lies 8 meV per atom above another structure of this formula, one from the Materials Project in space group P2_1/c. That structure has a formation energy of −2.575 eV per atom and 10.6 Å³ per atom, and is listed with 24 atoms in its primitive cell. On its own mesh of k-points, that structure's gap is 5.7 eV in r²SCAN. The Materials Project or the COD lists a sample in that space group.", "No moments survive from a start with parallel spins.", "The band gap is indirect, from the zone-boundary point k = (0, 0, 0.5) to Γ. The least direct gap lies at Γ. Here k is in the reciprocal axes of the conventional cell."]}, "run_times": {"relaxation_and_ground_state": ["r²SCAN single point, 2 runs (12 atoms): 14 s (72 k-points, spin-polarised) and 25 s (324 k-points) on 4 vCPUs (Intel Xeon).", "r²SCAN relaxation (12 atoms, 72 k-points, 7 steps): 12 s on 4 vCPUs (Intel Xeon).", "r²SCAN single point with band energies (12 atoms, 72 k-points, bands at 150 k-points): 15 s on 16 vCPUs (Intel Xeon).", "r²SCAN single point with band energies, 2 runs (12 atoms, 72 k-points): 10 s (bands at 11 k-points) and 12 s (bands at 21 k-points) on 4 vCPUs (Intel Xeon).", "Together these used 8.9 vCPU-minutes."]}}